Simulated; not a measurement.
{"property": "core-level binding energies and their shifts (XPS)", "surface": "bare Cu(111)", "species": "BI3 (boron triiodide), after a reaction on the surface. It is split into BI (bonded to the surface's Cu) and 2 × I (bonded to the surface's Cu). Within the adsorbate 2 B–I bonds opened.", "structure_from": "r²SCAN+rVV10 in our DFT code relaxed it, after a search with a learned potential. That search was for the whole adsorbate and met this product on the way, so other products may lie lower, and the barrier to it wasn't calculated. In that functional it lies at -3.65 eV from the clean slab and the free adsorbate.", "series": ["Core levels of the products of the adsorption of compounds of B on bare Cu(111), changing the ligands", "Core levels of the products of the adsorption of the compounds MI3 on bare Cu(111), changing the central atom M", "Core levels of the products of the adsorption of BI3 on the metals, nitrides and oxides that meet in selective deposition, changing the surface"], "slab": "The slab was cut from the bulk crystal, with 4 atomic layers. The lowest 2 are held at the bulk's places. Here its cell has 64 Cu, B and 3 I in all, on 0.88 nm², which makes 1.14 of the added species per nm².", "definition": "A binding energy is the energy that takes one electron out of that atom's core shell, with the other electrons relaxed and the nuclei held, as in the main line of an X-ray photoelectron spectrum (XPS). It counts from the Fermi level. For a shift from a gas, the clean face's work function is added. A shift is this line less the other, so that a positive one is a higher binding energy. Its initial-state part is the change in the depth of the shell's Kohn–Sham level without a hole, and its final-state part is the rest, which is negative where the hole is better screened. Satellites, multiplets and vibrations are left out.", "method": "Plane-wave PAW DFT in VASP 6.6.1, in r²SCAN, RPBE and PBEsol, all on that one structure, with a cutoff of 450 eV, real-space projectors, Gaussian smearing of 0.15 eV, a shifted 4×4 mesh, and the Coulomb kernel cut off across the vacuum. The PAW files are Cu, B and I. Each energy is the difference of two self-consistent total energies, with and without the hole (ΔSCF). The hole is spherical and has no spin, and the rest of the core is frozen. The runs have no spin. The electron goes to the Fermi level. Our own classical correction, for a charge and its mirror image with the calculated dipole, takes out the repulsion of the hole's periodic images. Charges are Bader's, from critic2, and count the hole's own. They're only a rough guide to a shift, since a hole makes its atom's basin swell, and the border between two atoms of one element moves easily. So a species' gain of Bader electrons overstates what the hole draws from the slab, most of all where its atom is bonded to the surface. A bond here is a distance within about 0.4 Å of the sum of two covalent radii.", "scale": "The calculation gives only differences, so each functional is made to match one measured line of each element, which no shift depends on: B 1s at 199.98 eV in BCl3 gas (as given by Beach, 1985); I 3d5/2 at 627.56 eV in HI gas (as given by Beach, 1985); Cu 2p3/2 at 932.7 eV from the Fermi level in copper (as given by the X-Ray Data Booklet).", "known_errors": "Our lab check was on faces of metals, clean and with atoms or small molecules. r²SCAN missed 19 measured shifts of the substrate's own top atoms by 0.07 eV on average, or 20% of their mean size (RPBE by 0.06 eV and PBEsol by 0.06 eV), and by 0.1 at most, and had the right sign in 15 of the 15 of 0.2 eV or more. It missed 34 binding energies by 0.20 eV on average, or 0.05% (RPBE by 0.26 eV and PBEsol by 0.27 eV), and by 0.7 at most. In a change of those from one species or surface to another it missed by 0.29 eV, or 23% of the changes' mean size. That met our own marks. It had no case like this one, with such a species on this sort of substrate, so these values' errors may be larger. On the molecules by which we chose the PAW files, r²SCAN's shifts differed on average from those of all-electron PySCF, whose whole core relaxes, by 0.10 eV for B (3%; 5 molecules; 0.12 eV in the final-state part alone), 0.05 eV for I (1%; 3 molecules; 0.32 eV in the final-state part alone) and 0.09 eV for Cu (16%; 3 molecules; 0.10 eV in the final-state part alone). In tests on Al, Cu or Ru, a line moved by 0.02 eV on average and 0.07 at most with the holes twice as far apart, at the same coverage (6 holes, in PBEsol); by 0.01 eV on average and 0.02 at most with a finer k-mesh (6 holes, in PBEsol); by 0.04 eV on average and 0.14 at most with a cutoff of 600 eV and exact projectors (6 holes, in r²SCAN). At the top of a tall species the holes' distance moved one by 0.11 eV. No thicker slab of a metal was tested. No shift of a surface species from a free molecule was checked against measurements, and such a one also has the error of the face's vacuum level. The lines are for this coverage, and include the field of the species in the other cells. In three PBEsol tests outside metals, a quarter of the coverage moved a line by 0.14 to 0.37 eV, or 14 to 27% of the species' change to the vacuum level. A line also depends on its structure: bonds 0.02 Å shorter moved one molecule's Hf 4f by 0.22 eV.", "substrate": {"about": "Its own lines are of a hole in a supercell of 64 atoms of the bulk crystal, at the slab's calculated lattice. The scales' crystals have lattices of their own, so even a pure metal's line can differ a little from the one that sets its scale.", "binding_energy_eV": {"Cu 2p3/2": {"r²SCAN": 932.8, "RPBE": 932.81, "PBEsol": 932.81}}, "clean_face's_work_function_eV": {"r²SCAN": 4.85, "RPBE": 4.61, "PBEsol": 4.92}, "work_function_with_the_species_in_r²SCAN_eV": 4.68}, "lines": [{"line": "B 1s", "atom": "B1", "which_is": "B in BI, bonded to I, and to 3 Cu of the surface", "atoms_like_it_with_itself": 1, "bond_lengths_ang": {"I": [2.1], "surface Cu": [1.99, 2.0, 2.01]}, "height_over_the_clean_face's_outermost_heavy_atom_ang": 1.4, "binding_energy_eV": {"r²SCAN": 188.97, "RPBE": 189.34, "PBEsol": 189.44}, "in_r²SCAN": {"bader_charge_without_and_with_the_hole_e": [0.19, -0.74], "species'_gain_of_bader_electrons_with_the_hole": 1.5, "correction_for_the_hole's_images_already_included_eV": 0.0}}, {"line": "I 3d5/2", "atom": "I2", "which_is": "I, bonded to 3 Cu of the surface", "atoms_like_it_with_itself": 2, "bond_lengths_ang": {"surface Cu": [2.64, 2.65, 2.7]}, "height_over_the_clean_face's_outermost_heavy_atom_ang": 2.2, "binding_energy_eV": {"r²SCAN": 619.33, "RPBE": 619.41, "PBEsol": 619.39}, "in_r²SCAN": {"bader_charge_without_and_with_the_hole_e": [-0.3, 0.06], "species'_gain_of_bader_electrons_with_the_hole": 0.72, "correction_for_the_hole's_images_already_included_eV": -0.01}}, {"line": "I 3d5/2", "atom": "I3", "which_is": "I in BI, bonded to B", "atoms_like_it_with_itself": 1, "bond_lengths_ang": {"B": [2.1]}, "height_over_the_clean_face's_outermost_heavy_atom_ang": 3.5, "binding_energy_eV": {"r²SCAN": 619.58, "RPBE": 619.67, "PBEsol": 619.65}, "in_r²SCAN": {"bader_charge_without_and_with_the_hole_e": [-0.26, 0.02], "species'_gain_of_bader_electrons_with_the_hole": 0.88, "correction_for_the_hole's_images_already_included_eV": -0.04}}, {"line": "Cu 2p3/2", "atom": "Cu4", "which_is": "surface Cu bonded to 9 Cu, and to I of the species", "atoms_like_it_with_itself": 6, "bond_lengths_ang": {"Cu": "2.48 to 2.59", "species I": [2.65]}, "height_over_the_clean_face's_outermost_heavy_atom_ang": 0.0, "binding_energy_eV": {"r²SCAN": 932.68, "RPBE": 932.69, "PBEsol": 932.69}, "shifts": [{"from": "the substrate's own line", "eV": {"r²SCAN": -0.12, "RPBE": -0.12, "PBEsol": -0.12}, "initial-state_part_in_r²SCAN_eV": -0.23, "final-state_part_in_r²SCAN_eV": 0.11}], "in_r²SCAN": {"bader_charge_without_and_with_the_hole_e": [0.06, 0.57], "range_of_the_like_atoms'_initial-state_shifts_from_this_one_eV": [-0.08, 0.05], "correction_for_the_hole's_images_already_included_eV": 0.0}}, {"line": "Cu 2p3/2", "atom": "Cu5", "which_is": "surface Cu bonded to 9 Cu, and to B of the species", "atoms_like_it_with_itself": 3, "bond_lengths_ang": {"Cu": "2.49 to 2.55", "species B": [2.0]}, "height_over_the_clean_face's_outermost_heavy_atom_ang": 0.0, "binding_energy_eV": {"r²SCAN": 933.03, "RPBE": 933.04, "PBEsol": 933.04}, "shifts": [{"from": "the substrate's own line", "eV": {"r²SCAN": 0.23, "RPBE": 0.23, "PBEsol": 0.23}, "initial-state_part_in_r²SCAN_eV": 0.39, "final-state_part_in_r²SCAN_eV": -0.16}], "in_r²SCAN": {"bader_charge_without_and_with_the_hole_e": [-0.01, 0.47], "range_of_the_like_atoms'_initial-state_shifts_from_this_one_eV": [-0.04, 0.06], "correction_for_the_hole's_images_already_included_eV": 0.0}}], "agreement_of_the_functionals": {"shifts_whose_sign_they_agree_on": 2, "shifts_whose_sign_they_disagree_on": 0, "their_mean_span": "0.00 eV, or 3% of the shifts' mean size"}, "clean_face's_top_atoms'_binding_energies_in_r²SCAN_eV": ["Cu bonded to 9 Cu, 0.0 Å deep: 932.48", "Cu bonded to 12 Cu, 2.0 Å deep: 932.77"], "structure": {"about": "In Å, with z along the outward normal. The atoms with lines are numbered, and the rest of the species and the slab's nearest atoms follow.", "cell_ang": [[10.07, 0.0, 0.0], [-5.035, 8.721, 0.0], [0.0, 0.0, 20.0]], "atoms": ["B1 0.00 0.00 0.00", "I2 0.04 -4.43 0.85", "I3 -0.05 -0.09 2.10", "Cu4 1.28 -3.64 -1.35", "Cu5 -1.28 0.73 -1.36", "I -3.85 -2.23 0.84", "Cu 1.26 0.72 -1.37", "Cu 0.00 -1.46 -1.38", "Cu 3.77 -3.67 -1.42", "Cu 2.50 -2.94 -3.41", "Cu -2.51 2.88 -1.41", "Cu -0.01 2.87 -1.39", "Cu -2.51 1.42 -3.43", "Cu -2.51 -1.45 -1.35", "Cu 2.50 -1.46 -1.40", "Cu -3.78 0.72 -1.42", "Cu 0.00 -2.93 -3.41", "Cu 1.25 -5.11 -3.42", "Cu -1.27 -0.76 -3.43", "Cu 0.01 1.43 -3.46", "Cu -1.27 -3.67 -1.38", "Cu -0.01 -5.88 -1.36", "Cu -3.80 -3.69 -1.36", "Cu -5.08 -1.45 -1.36", "Cu 3.78 -5.11 -3.43", "Cu -3.78 -0.77 -3.42", "Cu 1.26 -0.75 -3.46", "Cu -1.25 -5.11 -3.43"]}, "run_times": ["the ground state of a slab in VASP, in PBEsol and then RPBE and then r²SCAN (68 atoms): 1,300 s on 16 vCPUs (Intel Xeon).", "a core hole of a slab in VASP, in PBEsol and then RPBE and then r²SCAN, 5 runs (68 atoms): 1,305 to 2,707 s each on 16 vCPUs (AMD EPYC, Intel Xeon)."]}